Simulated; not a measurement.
{"material": "Cmcm ScSi(010) on Cmcm ZrTe₅(010)", "family": "joints between two conductors", "design": {"substrate": "ZrTe5", "film": "ScSi", "fit": 1}, "method": "One abrupt interface between two stoichiometric slabs in vacuum, at 0 K, with the film strained to the substrate. Indices are on the axes of each space group's standard setting. Each crystal was relaxed beforehand in r²SCAN+rVV10 in VASP. The learned potential PET-MAD ranked its faces and endings, and with D3 chose the arrangement, and but for magnetic metals and some other magnets set the film's thinning and inner displacements and each slab's far face, which DFT holds as they are. r²SCAN+rVV10 in our DFT code (PAW, 480 eV, dipole correction) relaxed up to 6 Å on each side of the interface, and the same atoms of each slab alone, for up to three pairs of endings. The values are those of the pair with the highest work of separation less the cost of its two cuts, which is the potential's less what the bare slabs gain in DFT.", "check_against_measurements": {"summary": "The works were compared with published values for 30 pairs. The 6 pairs of solid elements, whose values rest on estimated surface energies, were 0.27 J/m² off (root mean square), but the 24 of a metal on a carbide, nitride or boride, mostly measured as liquid drops and then raised by 28% (the median by which the solid metals' calculated surface energies exceed their liquids' measured surface tensions), were 1.3 J/m² too high on average, and their differences hardly beat predicting none (1.15 against 1.26 J/m²). The work functions of 41 faces, nearly all of elements, were 0.31 eV off, and 0.11 eV too low on average. Works between other compounds, and the distance, are unchecked. About a fifth of the library was added after this comparison: most of its magnets, ordered alloys and semimetals, every crystal of over 24 atoms, and those with Pr, Nd or a noble gas.", "properties": {"work of separation": {"bar": "missed, with an error in a change of 1.18 J/m², against a bar of 0.45 and 1.44 for predicting no change", "least_change_taken_as_resolved": "1.45 J/m²"}, "contact potential": {"bar": "missed, with an error in a change of 0.41 eV, against a bar of 0.30 and 0.82 for predicting no change", "least_change_taken_as_resolved": "0.45 eV"}}}, "warnings": ["Nothing tests how far the two crystals would react in time, or whether this interface could be grown. Other faces, endings or oxygen contents can give very different values."], "caution": "Some of these results are doubtful; see the notes after them.", "substrate": {"formula": "ZrTe5", "space_group": "Cmcm", "lattice_lengths_A": [4.016, 14.85, 13.684], "face": "(010)", "cells_in_the_ending": 1, "outer_planes_before_relaxing": "Te₂, ZrTe at 1.6 Å, Te₂ at 2.1 Å", "on_the_relaxed_bare_face": "each element's outermost atom lies at a depth of 0.0 Å for Te and 1.7 Å for Zr", "bare_work_function_eV": 4.52}, "film": {"formula": "ScSi", "space_group": "Cmcm", "lattice_lengths_A": [3.986, 9.885, 3.663], "face": "(010)", "cells_in_the_ending": 1, "outer_planes_before_relaxing": "Sc, Si at 0.6 Å, Si at 2.2 Å, Sc at 2.8 Å", "on_the_relaxed_bare_face": "each element's outermost atom lies at a depth of 0.0 Å for Sc and 0.5 Å for Si", "note": "The lattice lengths are the unstrained crystal's, and the bare levels the strained film's.", "bare_work_function_eV": 2.57}, "fit": "12 cells of ScSi(010) on 3 of ZrTe₅(010), with [301] along [100], in 164.9 Å² and 216 atoms; the film is strained by −2.2% and −3.8% in the plane and +1.2% along its normal", "values": {"work_of_separation_J_per_m2": 1.01, "shortest_distance_across_A": 2.65, "contact_potential_eV": -1.95}, "standard_errors": {"contact_potential_eV": 0.13}, "definitions": {"work_of_separation_J_per_m2": "The energy to part the interface into two relaxed slabs, with the film still strained.", "shortest_distance_across_A": "The shortest distance between an atom of the substrate and one of the film.", "contact_potential_eV": "The film's work function less the substrate's, on the bare faces that join.", "standard_errors": "Rough allowances for tied endings, a field in a slab, charge in r²SCAN's bands or a semimetal's gap on the k-mesh. They aren't statistical, and leave out the method's own error."}, "search": ["the learned potential PET-MAD, with D3's dispersion, relaxed 32 placings, and has a work of separation of 1.30 J/m² for this one", "ZrTe₅ ends, before relaxing and in one cell of its face, in Te₂, ZrTe at 1.6 Å, Te₂ at 2.1 Å", "ScSi ends, before relaxing and in one cell of its face, in Sc, Si at 0.6 Å, Si at 2.2 Å, Sc at 2.8 Å"], "other_endings": [], "bonding": "shortest distance across 2.65 Å (Si–Te, the film's atom first); contacts within 1.17 times their covalent radii and 0.7 Å of both atoms' shortest: Si–Te 1.2 per nm² at 2.65–2.66 Å, Sc–Te 10.9 per nm² at 2.74–3.43 Å", "structure": {"cell_A": [[-12.048, 0.0, 0.0], [-4.016, -13.684, 0.0], [0.0, 0.0, 40.32]], "symbols": "Te Te Te Zr Te Te Te Te Zr Te Te Te Te Te Te Zr Te Te Te Te Zr Te Te Te Te Te Te Zr Te Te Te Te Zr Te Te Te Te Te Te Zr Te Te Te Te Zr Te Te Te Te Te Te Zr Te Te Te Te Zr Te Te Te Te Te Te Zr Te Te Te Te Zr Te Te Te Sc Si Si Sc Sc Si Si Sc Sc Si Si Sc Sc Si Si Sc Sc Si Si Sc Sc Si Si Sc Sc Si Si Sc Sc Si Si Sc Sc Si Si Sc Sc Si Si Sc Sc Si Si Sc Sc Si Si Sc Sc Si Si Sc Sc Si Si Sc Sc Si Si Sc Sc Si Si Sc Sc Si Si Sc Sc Si Si Sc Sc Si Si Sc Sc Si Si Sc Sc Si Si Sc Sc Si Si Sc Sc Si Si Sc Sc Si Si Sc Sc Si Si Sc Sc Si Si Sc Sc Si Si Sc Sc Si Si Sc Sc Si Si Sc Sc Si Si Sc Sc Si Si Sc Sc Si Si Sc Sc Si Si Sc Sc Si Si Sc Sc Si Si Sc Sc Si Si Sc", "substrate_atoms": 72, "positions_from_the_learned_potential_A": [[-10.04, -11.65, 6.62], [-10.05, -8.89, 6.61], [-8.03, -3.41, 8.01], [-12.05, -10.26, 8.3], [-10.04, -5.97, 8.7], [-10.05, -0.87, 8.7], [-8.04, -7.73, 9.88], [-8.03, -12.79, 9.88], [-10.04, -3.42, 10.24], [-10.04, -10.25, 10.53], [-8.03, -2.04, 11.93], [-8.03, -4.8, 11.93], [-12.05, -11.64, 13.99], [-12.05, -8.88, 13.99], [-10.02, -3.41, 14.95], [-10.03, -10.18, 15.64], [-12.03, -6.01, 15.53], [-0.35, -0.86, 15.52], [-10.06, -7.58, 17.02], [-10.03, -12.62, 17.26], [-8.14, -3.23, 17.15], [-11.96, -9.77, 17.97], [-10.36, -1.99, 18.57], [-8.39, -5.14, 19.33], [-6.03, -11.65, 6.62], [-6.03, -8.89, 6.61], [-4.02, -3.41, 8.01], [-8.04, -10.26, 8.3], [-6.03, -5.97, 8.7], [-6.03, -0.87, 8.7], [-4.02, -7.73, 9.88], [-4.02, -12.79, 9.88], [-6.02, -3.42, 10.24], [-6.03, -10.25, 10.53], [-4.02, -2.04, 11.93], [-4.02, -4.8, 11.93], [-8.03, -11.64, 13.99], [-8.03, -8.88, 13.99], [-6.13, -2.91, 15.05], [-6.03, -10.26, 15.69], [-7.95, -5.83, 15.75], [-8.22, -0.54, 16.06], [-6.19, -7.69, 17.12], [-5.89, -12.84, 17.17], [-4.19, -3.44, 17.13], [-8.04, -10.31, 18.0], [-6.06, -2.0, 18.8], [-4.44, -5.61, 19.24], [-14.06, -11.65, 6.62], [-14.06, -8.89, 6.61], [-12.05, -3.41, 8.01], [-4.02, -10.26, 8.3], [-2.01, -5.97, 8.7], [-2.01, -0.87, 8.7], [-12.05, -7.73, 9.88], [-12.05, -12.79, 9.88], [-2.01, -3.42, 10.24], [-14.06, -10.25, 10.53], [-12.05, -2.04, 11.93], [-12.05, -4.8, 11.93], [-4.02, -11.64, 13.99], [-4.02, -8.88, 13.99], [-2.25, -3.55, 14.98], [-14.06, -10.21, 15.73], [-4.1, -5.89, 15.64], [-4.14, -0.73, 15.92], [-14.1, -7.55, 16.94], [-13.91, -12.52, 17.77], [-12.12, -3.45, 16.89], [-4.01, -9.95, 18.22], [-2.12, -2.38, 18.72], [-12.32, -5.42, 19.01], [-6.46, -5.31, 33.71], [-8.8, -6.45, 33.2], [-8.3, -4.74, 31.61], [-10.65, -5.88, 30.97], [-8.3, -4.74, 28.85], [-6.96, -7.02, 28.23], [-6.46, -5.31, 26.63], [-8.8, -6.45, 26.01], [-6.45, -5.34, 23.9], [-8.8, -6.54, 23.3], [-8.26, -4.75, 21.96], [-10.61, -5.89, 21.1], [-7.46, -8.73, 33.71], [-9.81, -9.87, 33.2], [-9.31, -8.16, 31.61], [-11.65, -9.3, 30.97], [-9.31, -8.16, 28.85], [-7.97, -10.44, 28.23], [-7.47, -8.73, 26.63], [-9.81, -9.87, 26.01], [-7.46, -8.79, 23.87], [-9.82, -9.88, 23.17], [-9.27, -8.17, 21.64], [-11.66, -9.26, 20.92], [-11.15, -7.59, 33.71], [-13.49, -8.73, 33.2], [-12.99, -7.02, 31.61], [-3.28, -8.16, 30.97], [-12.99, -7.02, 28.85], [-11.65, -9.3, 28.23], [-11.15, -7.59, 26.63], [-13.49, -8.73, 26.01], [-11.18, -7.62, 23.86], [-13.52, -8.74, 23.23], [-13.04, -7.05, 21.68], [-3.33, -8.12, 20.8], [-2.78, -6.45, 33.71], [-5.12, -7.59, 33.2], [-4.62, -5.88, 31.61], [-6.96, -7.02, 30.97], [-4.62, -5.88, 28.85], [-3.28, -8.16, 28.23], [-2.78, -6.45, 26.63], [-5.12, -7.59, 26.01], [-2.79, -6.46, 23.87], [-5.13, -7.67, 23.3], [-4.59, -5.9, 21.9], [-6.86, -7.02, 20.92], [-8.47, -12.15, 33.71], [-10.81, -13.29, 33.2], [-10.31, -11.58, 31.61], [-12.65, -12.72, 30.97], [-10.31, -11.58, 28.85], [-4.96, -0.18, 28.23], [-8.47, -12.15, 26.63], [-10.81, -13.29, 26.01], [-8.48, -12.13, 23.84], [-10.82, -13.25, 23.22], [-10.34, -11.59, 21.59], [-12.7, -12.71, 20.79], [-12.15, -11.01, 33.71], [-14.49, -12.15, 33.2], [-13.99, -10.44, 31.61], [-4.29, -11.58, 30.97], [-13.99, -10.44, 28.85], [-12.65, -12.72, 28.23], [-12.15, -11.01, 26.63], [-14.49, -12.15, 26.01], [-12.16, -11.0, 23.84], [-14.48, -12.13, 23.19], [-14.0, -10.42, 21.61], [-4.27, -11.58, 20.83], [-3.78, -9.87, 33.71], [-6.13, -11.01, 33.2], [-5.63, -9.3, 31.61], [-7.97, -10.44, 30.97], [-5.62, -9.3, 28.85], [-4.29, -11.58, 28.23], [-3.78, -9.87, 26.63], [-6.13, -11.01, 26.01], [-3.79, -9.9, 23.85], [-6.13, -11.03, 23.18], [-5.6, -9.3, 21.64], [-7.96, -10.44, 20.93], [-5.46, -1.89, 33.71], [-7.8, -3.03, 33.2], [-7.3, -1.32, 31.61], [-9.64, -2.46, 30.97], [-7.3, -1.32, 28.85], [-5.96, -3.6, 28.23], [-5.46, -1.89, 26.63], [-7.8, -3.03, 26.01], [-5.46, -1.84, 23.89], [-7.78, -2.97, 23.36], [-7.32, -1.3, 21.74], [-9.58, -2.54, 21.12], [-9.14, -0.74, 33.71], [-11.48, -1.89, 33.2], [-10.98, -0.18, 31.61], [-1.28, -1.32, 30.97], [-10.98, -0.18, 28.85], [-9.64, -2.46, 28.23], [-9.14, -0.75, 26.63], [-11.48, -1.89, 26.01], [-9.13, -0.7, 23.89], [-11.46, -1.87, 23.29], [-10.96, -0.17, 21.68], [-1.26, -1.31, 21.09], [-4.79, -13.29, 33.71], [-3.12, -0.75, 33.2], [-6.63, -12.72, 31.61], [-4.96, -0.18, 30.97], [-6.63, -12.72, 28.85], [-1.27, -1.32, 28.23], [-4.79, -13.29, 26.63], [-3.12, -0.75, 26.01], [-4.78, -13.27, 23.86], [-3.11, -0.71, 23.25], [-6.64, -12.72, 21.61], [-5.0, -0.21, 20.91], [-10.14, -4.17, 33.71], [-12.49, -5.31, 33.2], [-11.98, -3.6, 31.61], [-2.28, -4.74, 30.97], [-11.98, -3.6, 28.85], [-10.65, -5.88, 28.23], [-10.14, -4.17, 26.63], [-12.49, -5.31, 26.01], [-10.14, -4.19, 23.9], [-12.51, -5.31, 23.22], [-11.96, -3.57, 21.74], [-2.27, -4.62, 20.9], [-1.78, -3.03, 33.71], [-4.12, -4.17, 33.2], [-3.62, -2.46, 31.61], [-5.96, -3.6, 30.97], [-3.62, -2.46, 28.85], [-2.28, -4.74, 28.23], [-1.78, -3.03, 26.63], [-4.12, -4.17, 26.01], [-1.77, -3.0, 23.88], [-4.12, -4.13, 23.32], [-3.66, -2.44, 21.76], [-5.97, -3.68, 21.04]], "relaxed_positions_A": [[-10.04, -11.65, 6.62], [-10.05, -8.89, 6.61], [-8.03, -3.41, 8.01], [-12.05, -10.26, 8.3], [-10.04, -5.97, 8.7], [-10.05, -0.87, 8.7], [-8.04, -7.73, 9.88], [-8.03, -12.79, 9.88], [-10.04, -3.42, 10.24], [-10.04, -10.25, 10.53], [-8.03, -2.04, 11.93], [-8.03, -4.8, 11.93], [-12.05, -11.64, 13.99], [-12.05, -8.88, 13.99], [-9.98, -3.38, 14.98], [-10.03, -10.21, 15.63], [-11.91, -6.0, 15.53], [-0.44, -0.85, 15.52], [-10.0, -7.59, 17.01], [-10.04, -12.68, 17.22], [-8.12, -3.24, 17.21], [-11.95, -9.77, 17.96], [-10.34, -1.99, 18.57], [-8.43, -5.18, 19.36], [-6.03, -11.65, 6.62], [-6.03, -8.89, 6.61], [-4.02, -3.41, 8.01], [-8.04, -10.26, 8.3], [-6.03, -5.97, 8.7], [-6.03, -0.87, 8.7], [-4.02, -7.73, 9.88], [-4.02, -12.79, 9.88], [-6.02, -3.42, 10.24], [-6.03, -10.25, 10.53], [-4.02, -2.04, 11.93], [-4.02, -4.8, 11.93], [-8.03, -11.64, 13.99], [-8.03, -8.88, 13.99], [-6.12, -2.95, 15.09], [-6.02, -10.25, 15.69], [-7.89, -5.83, 15.76], [-8.24, -0.59, 16.05], [-6.16, -7.69, 17.14], [-5.88, -12.8, 17.22], [-4.13, -3.45, 17.15], [-8.04, -10.36, 17.98], [-6.0, -2.04, 18.81], [-4.47, -5.64, 19.31], [-14.06, -11.65, 6.62], [-14.06, -8.89, 6.61], [-12.05, -3.41, 8.01], [-4.02, -10.26, 8.3], [-2.01, -5.97, 8.7], [-2.01, -0.87, 8.7], [-12.05, -7.73, 9.88], [-12.05, -12.79, 9.88], [-2.01, -3.42, 10.24], [-14.06, -10.25, 10.53], [-12.05, -2.04, 11.93], [-12.05, -4.8, 11.93], [-4.02, -11.64, 13.99], [-4.02, -8.88, 13.99], [-2.2, -3.68, 14.97], [-14.05, -10.24, 15.73], [-3.97, -5.95, 15.71], [-4.05, -0.71, 15.94], [-14.06, -7.62, 17.04], [-13.93, -12.54, 17.69], [-12.1, -3.47, 16.91], [-4.03, -10.03, 18.12], [-2.09, -2.4, 18.74], [-12.33, -5.42, 18.99], [-6.48, -5.3, 33.78], [-8.83, -6.44, 33.26], [-8.33, -4.73, 31.68], [-10.67, -5.87, 31.04], [-8.32, -4.73, 28.91], [-6.99, -7.01, 28.29], [-6.48, -5.3, 26.7], [-8.83, -6.44, 26.08], [-6.46, -5.32, 23.92], [-8.83, -6.53, 23.33], [-8.3, -4.72, 21.98], [-10.65, -5.88, 21.15], [-7.49, -8.72, 33.78], [-9.83, -9.86, 33.26], [-9.33, -8.15, 31.68], [-11.67, -9.3, 31.04], [-9.33, -8.15, 28.91], [-7.99, -10.44, 28.29], [-7.49, -8.72, 26.7], [-9.83, -9.86, 26.08], [-7.49, -8.77, 23.9], [-9.84, -9.88, 23.24], [-9.31, -8.18, 21.66], [-11.68, -9.28, 20.97], [-11.17, -7.58, 33.78], [-13.51, -8.72, 33.26], [-13.01, -7.01, 31.68], [-3.31, -8.15, 31.04], [-13.01, -7.01, 28.91], [-11.67, -9.3, 28.29], [-11.17, -7.58, 26.7], [-13.51, -8.72, 26.08], [-11.2, -7.61, 23.9], [-13.54, -8.74, 23.28], [-13.07, -7.06, 21.71], [-3.36, -8.12, 20.89], [-2.8, -6.44, 33.78], [-5.15, -7.58, 33.26], [-4.64, -5.87, 31.68], [-6.99, -7.01, 31.04], [-4.64, -5.87, 28.91], [-3.31, -8.15, 28.29], [-2.8, -6.44, 26.7], [-5.15, -7.58, 26.08], [-2.79, -6.46, 23.91], [-5.15, -7.67, 23.34], [-4.6, -5.9, 21.94], [-6.91, -7.0, 21.04], [-8.49, -12.14, 33.78], [-10.83, -13.28, 33.26], [-10.33, -11.57, 31.68], [-12.68, -12.72, 31.04], [-10.33, -11.58, 28.91], [-4.98, -0.17, 28.29], [-8.49, -12.15, 26.7], [-10.83, -13.29, 26.08], [-8.5, -12.13, 23.88], [-10.84, -13.25, 23.28], [-10.36, -11.59, 21.63], [-12.72, -12.71, 20.86], [-12.17, -11.0, 33.78], [-14.52, -12.14, 33.26], [-14.02, -10.43, 31.68], [-4.31, -11.58, 31.04], [-14.01, -10.44, 28.91], [-12.68, -12.72, 28.29], [-12.17, -11.01, 26.7], [-14.52, -12.15, 26.08], [-12.18, -10.99, 23.88], [-14.51, -12.13, 23.25], [-14.03, -10.42, 21.65], [-4.29, -11.57, 20.89], [-3.81, -9.86, 33.78], [-6.15, -11.0, 33.26], [-5.65, -9.29, 31.68], [-7.99, -10.44, 31.04], [-5.65, -9.29, 28.91], [-4.31, -11.58, 28.29], [-3.81, -9.86, 26.7], [-6.15, -11.01, 26.08], [-3.81, -9.89, 23.88], [-6.15, -11.02, 23.25], [-5.65, -9.31, 21.67], [-8.0, -10.45, 20.97], [-5.48, -1.88, 33.78], [-7.82, -3.02, 33.26], [-7.32, -1.31, 31.68], [-9.66, -2.45, 31.04], [-7.32, -1.31, 28.91], [-5.98, -3.59, 28.29], [-5.48, -1.88, 26.7], [-7.82, -3.02, 26.08], [-5.47, -1.83, 23.93], [-7.8, -2.95, 23.4], [-7.35, -1.28, 21.77], [-9.62, -2.51, 21.17], [-9.16, -0.74, 33.78], [-11.5, -1.88, 33.26], [-11.0, -0.17, 31.68], [-1.3, -1.31, 31.04], [-11.0, -0.17, 28.91], [-9.66, -2.45, 28.29], [-9.16, -0.74, 26.7], [-11.5, -1.88, 26.08], [-9.16, -0.69, 23.93], [-11.48, -1.86, 23.33], [-10.98, -0.15, 21.7], [-1.29, -1.31, 21.15], [-4.81, -13.28, 33.78], [-3.14, -0.74, 33.26], [-6.65, -12.71, 31.68], [-4.98, -0.17, 31.04], [-6.65, -12.72, 28.91], [-1.3, -1.31, 28.29], [-4.81, -13.29, 26.7], [-3.14, -0.74, 26.08], [-4.8, -13.26, 23.9], [-3.13, -0.71, 23.31], [-6.66, -12.72, 21.65], [-5.01, -0.22, 20.99], [-10.16, -4.16, 33.78], [-12.51, -5.3, 33.26], [-12.01, -3.59, 31.68], [-2.3, -4.73, 31.04], [-12.01, -3.59, 28.91], [-10.67, -5.87, 28.29], [-10.17, -4.16, 26.7], [-12.51, -5.3, 26.08], [-10.18, -4.17, 23.94], [-12.52, -5.31, 23.27], [-11.97, -3.55, 21.77], [-2.27, -4.63, 20.96], [-1.8, -3.02, 33.78], [-4.14, -4.16, 33.26], [-3.64, -2.45, 31.68], [-5.98, -3.59, 31.04], [-3.64, -2.45, 28.91], [-2.3, -4.73, 28.29], [-1.8, -3.02, 26.7], [-4.14, -4.16, 26.08], [-1.78, -2.99, 23.93], [-4.12, -4.12, 23.37], [-3.66, -2.43, 21.79], [-6.0, -3.63, 21.14]], "largest_force_eV_per_A": 0.042}, "notes_on_the_results": {"warnings": ["ZrTe₅ has few states at its Fermi level, which its faces, strain or doping can therefore move, and it's calculated without spin–orbit coupling. On this k-mesh its slab shows a gap of 0.26 eV, within which that level is unsure, and the standard errors allow half of it.", "The joined cell has rearranged, moving an atom of Te in ZrTe₅ by 1.9 Å, and another search could end elsewhere.", "The crystals have begun to react or mix, and the values include that. These atoms have lost at least half of their shortest bonds to their own crystal, and are bonded to the other: 1 Te of ZrTe₅ (from Zr to Si)."]}, "run_times": ["structure search with the learned potential PET-MAD and D3 (216 atoms): 267 s on 16 vCPUs (AMD EPYC).", "r²SCAN+rVV10 relaxation of a slab in our DFT code, 2 runs (72 to 216 atoms): 118 to 734 s each on 16 vCPUs (AMD EPYC).", "r²SCAN+rVV10 single point of a slab in our DFT code (216 atoms): 983 s on 60 vCPUs (Intel Xeon).", "r²SCAN+rVV10 single point of a slab in our DFT code (72 atoms): 157 s on 16 vCPUs (Intel Xeon).", "r²SCAN+rVV10 relaxation of a slab in our DFT code (144 atoms): 837 s on 16 vCPUs (AMD EPYC).", "r²SCAN+rVV10 single point of a slab in our DFT code (144 atoms): 1,207 s on 16 vCPUs (AMD EPYC)."]}